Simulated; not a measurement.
{"formula": "Rb2H7P3O9", "space_group": "P-1", "property": "Seebeck coefficient against doping and temperature", "of": {"carriers": "holes"}, "method": {"name": "Boltzmann equation at a constant relaxation time, on r²SCAN's bands with spin–orbit coupling", "program": "The DFT code and BoltzTraP2 26.3.1", "known_error": "In our only tests with gaps over 1 eV in r²SCAN, on three oxides and TiCoSb, whose gaps reach 2.2 eV, it fell short of all 14 measured coefficients, typically by a third. Our checks add no k-points between the lines that a note describes, so a value can occasionally be off by several times what they show, above all where many bands cross near an edge, as in a supercell."}, "notes": ["Each mass is that of one parabolic band with as many holes and the same conductivity or Seebeck coefficient.", "The values without an axis are for grains of all orientations side by side. In so low a symmetry the axes are the conductivity's principal ones, which are found anew at each doping and temperature.", "While one sign of carrier conducts, the coefficient depends on how the relaxation time changes with energy, and not on its length. The second set of values has scattering in proportion to the density of states, which in doped crystals missed measurements by more, nearly always falling short, and sometimes had the wrong sign.", "Doping only moves the Fermi level in the static crystal's bands, which is crude at 10²¹ per cm³. Phonon drag and polarons are left out, and whether the crystal can be so doped or so heated isn't calculated.", "The remaining notes are on the crystal's structure and ground state.", "The gap in r²SCAN is typically 20 to 30% too narrow, by our tests."], "caution": "Some of these results are doubtful; see the notes after them.", "values": {"net_doping_per_cm3": [1e+18, 1e+19, 1e+20, 1e+21], "seebeck_coefficient_microvolt_per_K": {"300 K": [761, 563, 364, 165], "600 K": [808, 609, 410, 210], "900 K": [833, 635, 436, 236]}, "seebeck_coefficient_with_scattering_by_density_of_states_microvolt_per_K": {"300 K": [751, 552, 354, 157], "600 K": [802, 603, 405, 205], "900 K": [829, 630, 432, 232]}, "seebeck_coefficient_by_axis_microvolt_per_K": {"best conducting": {"300 K": [758, 560, 361, 158], "600 K": [792, 594, 395, 193], "900 K": [815, 616, 418, 216]}, "second": {"300 K": [767, 569, 372, 191], "600 K": [850, 652, 453, 257], "900 K": [868, 669, 471, 271]}, "third": {"300 K": [790, 591, 394, 205], "600 K": [859, 660, 462, 265], "900 K": [888, 690, 491, 292]}}, "conductivity_over_relaxation_time_1e18_per_ohm_m_s": {"300 K": [0.0012, 0.012, 0.12, 1.1], "600 K": [0.00071, 0.0071, 0.07, 0.65], "900 K": [0.00049, 0.0049, 0.049, 0.46]}, "conductivity_over_relaxation_time_by_axis_1e18_per_ohm_m_s": {"best conducting": {"300 K": [0.003, 0.03, 0.29, 2.6], "600 K": [0.0016, 0.016, 0.16, 1.4], "900 K": [0.001, 0.01, 0.1, 0.92]}, "second": {"300 K": [0.0005, 0.005, 0.049, 0.42], "600 K": [0.00038, 0.0037, 0.037, 0.36], "900 K": [0.00031, 0.0031, 0.031, 0.3]}, "third": {"300 K": [0.0002, 0.002, 0.02, 0.18], "600 K": [0.00016, 0.0016, 0.016, 0.16], "900 K": [0.00014, 0.0014, 0.014, 0.14]}}, "fermi_level_below_the_valence_band_top_eV": {"300 K": [-0.19, -0.13, -0.07, 0.0], "600 K": [-0.42, -0.3, -0.18, -0.06], "900 K": [-0.66, -0.49, -0.31, -0.12]}, "conductivity_mass_in_electron_masses": {"300 K": [23, 23, 23, 27], "600 K": [40, 40, 40, 44], "900 K": [57, 57, 58, 62]}, "seebeck_mass_in_electron_masses": {"300 K": [8.0, 8.0, 7.9, 7.0], "600 K": [5.7, 5.7, 5.6, 5.3], "900 K": [4.6, 4.6, 4.6, 4.4]}, "highest_power_factor_over_relaxation_time_1e10_W_per_m_K2_s": {"300 K": 3.0, "600 K": 2.9, "900 K": 2.5}, "doping_at_that_power_factor_per_cm3": {"300 K": 7e+20, "600 K": 1e+21, "900 K": 1e+21}, "seebeck_coefficient_at_that_power_factor_microvolt_per_K": {"300 K": 192, "600 K": 210, "900 K": 236}, "gap_of_these_bands_eV": 7.05}, "structure": {"cell": {"a": 7.783, "b": 8.731, "c": 9.32, "alpha": 79.57, "beta": 67.25, "gamma": 88.53}, "sites": [["Rb", "2i", 0.0921, 0.0772, 0.1504], ["Rb", "2i", 0.1951, 0.5935, 0.0966], ["H", "2i", 0.148, 0.5952, 0.5001], ["H", "2i", 0.2466, 0.9119, 0.4248], ["H", "2i", 0.1978, 0.2552, 0.6353], ["H", "2i", 0.347, 0.2856, 0.2635], ["H", "2i", 0.4264, 0.5065, 0.664], ["H", "2i", 0.4296, 0.9068, 0.622], ["H", "2i", 0.4568, 0.8265, 0.2208], ["P", "2i", 0.0306, 0.7217, 0.512], ["P", "2i", 0.3525, 0.359, 0.7527], ["P", "2i", 0.4448, 0.8955, 0.7684], ["O", "2i", 0.0044, 0.2414, 0.6389], ["O", "2i", 0.1347, 0.3172, 0.3333], ["O", "2i", 0.1472, 0.8595, 0.5268], ["O", "2i", 0.1799, 0.3721, 0.893], ["O", "2i", 0.2577, 0.9048, 0.8961], ["O", "2i", 0.3289, 0.2612, 0.6363], ["O", "2i", 0.4027, 0.9849, 0.2536], ["O", "2i", 0.4831, 0.2738, 0.1993], ["O", "2i", 0.4823, 0.7126, 0.206]], "relaxed_in": "r²SCAN", "starting_structure": "a measured one from the Crystallography Open Database"}, "ground_state": {"method": "r²SCAN", "program": "dft", "energy_above_hull_meV_per_atom": 19, "magnetic_order": "none"}, "notes_on_the_results": {"notes": ["The holes are so heavy that they may hop rather than move in bands, which the calculation assumes.", "The bands have a gap of 7.05 eV, against a gap of 7.05 eV without spin–orbit coupling.", "Within 0.3 eV of their top, the valence bands have maxima at the zone-boundary point k = (0, 0.5, 0) (one valley), at the zone-boundary point k = (0, 0.5, 0.5) (one valley, 0.04 eV lower), at Γ (one valley, 0.10 eV lower), at the zone-boundary point k = (0.5, −0.5, 0) (one valley, 0.13 eV lower) and further off at other points. Here k is in the reciprocal axes of the conventional cell. Valleys with a barrier of under 15 meV between them count as one. Where two bands cross, the interpolation can make the crossing look like a valley.", "The sums count the calculated bands' states within 1.2 eV of the band edges, with BoltzTraP2's limit on the Fermi function's argument (fd._FD_XMAX) set to 60. For the second set, our script finds the mean squared velocity at each energy in bins of 0.005 meV, on up to eight randomly shifted k-meshes.", "BoltzTraP2 interpolated the bands from 386 k-points that symmetry leaves distinct, and misses further points near the edges by about 1 meV. The crystal's lattice planes lie up to 8.6 Å apart, so each k-point near a band edge was put on a line of 16 across the zone, at right angles to those planes. As a check, the sums were repeated with lines of half as many, and with a Fourier series that is smoother from one line to the next, each time with other random shifts. That changes the given tables of Seebeck coefficients and conductivities by 4% or less, with a coefficient's size taken as at least 86 μV/K and at most 500.", "The highest power factor is sought among the dopings of 10¹⁷ to 10²¹ per cm³ that give the coefficient the carriers' own sign, and leave the Fermi level within 0.5 eV of the gap. At 600 and 900 K it is still rising at one of those limits."]}, "run_times": {"this_property": ["r²SCAN+SOC single point with band energies, 2 runs (42 atoms, 18 k-points): 74 s (bands at 70 k-points) and 79 s (bands at 42 k-points) on 16 vCPUs (Intel Xeon).", "r²SCAN+SOC single point with band energies, 2 runs (42 atoms, 18 k-points, bands at 156 k-points): 2.6 to 14 min each on 16 vCPUs (Intel Xeon).", "BoltzTraP2, band interpolation and Boltzmann transport, 3 runs (42 atoms, 28 bands): from 25 s (194 irreducible k-points) to 28 s (386 irreducible k-points) on 4 vCPUs (AMD EPYC), summing to 81 s.", "BoltzTraP2, band interpolation and search for valleys (42 atoms, 28 bands, 80 irreducible k-points): 2 s on 4 vCPUs (AMD EPYC).", "Together these used 5.1 vCPU-hours."]}}